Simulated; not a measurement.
{"formula": "Au3GaAl2", "space_group": "P2_1/m", "property": "Mössbauer parameters", "of": {"nucleus": "197Au"}, "method": {"name": "r²SCAN", "program": "dft", "known_error": "Those of linear gold(I) were 11 to 38% too small, and those of square-planar gold(III) up to 1.9 mm/s off, most of all where the measured one is near zero."}, "notes": ["Spin–orbit coupling is left out, which can move the gradients at and beside Au. In our tests it moved some heavy elements' by next to nothing, and Bi's in Bi₂Se₃ by over half.", "Where the asymmetry is near 1, the signs and Vzz's axis say little.", "The line was fitted to shifts from −1.47 to +2.45 mm/s, so one outside that range may be further off."], "structure": {"cell": {"a": 6.333, "b": 3.385, "c": 9.809, "beta": 100.6}, "sites": [["Au", "2e", 0.0863, 0.25, 0.1567], ["Au", "2e", 0.2949, 0.25, 0.825], ["Au", "2e", 0.3184, 0.25, 0.515], ["Ga", "2e", 0.9607, 0.25, 0.6197], ["Al", "2e", 0.4775, 0.25, 0.2868], ["Al", "2e", 0.6903, 0.25, 0.9639]], "relaxed_in": "r²SCAN", "starting_structure": "a calculated one from the Alexandria database"}, "values": {"sites": {"Au1": {"isomer_shift_mm_per_s": null, "quadrupole_splitting_mm_per_s": -2.42, "Vzz_1e21_V_per_m2": -22.8, "asymmetry": 0.12, "Vzz_axis": "at 35° to its shortest bond (to Al)"}, "Au2": {"isomer_shift_mm_per_s": null, "quadrupole_splitting_mm_per_s": -1.72, "Vzz_1e21_V_per_m2": -14.9, "asymmetry": 0.75, "Vzz_axis": "towards a neighbouring Ga"}, "Au3": {"isomer_shift_mm_per_s": null, "quadrupole_splitting_mm_per_s": -1.62, "Vzz_1e21_V_per_m2": -13.5, "asymmetry": 0.91, "Vzz_axis": "at 49° to its shortest bond (to Ga)"}}}, "ground_state": {"method": "r²SCAN", "program": "dft", "energy_above_hull_meV_per_atom": 7, "magnetic_order": "none"}, "notes_on_the_results": {"notes": ["The parameters are for atoms at rest. Velocities are for the γ ray of 77.3 keV. The splitting has the sign of eQVzz, for the ground level's tabulated quadrupole moment Q of +547 mb (Stone, IAEA, INDC(NDS)-0833, 2021). A site's number counts its element's sites in the structure's order.", "At Au1 the isomer shift comes out as +3.94 mm/s.", "At Au2 the isomer shift comes out as +4.09 mm/s.", "At Au3 the isomer shift comes out as +3.17 mm/s.", "By Löwdin's projections in the DFT code, Au1's d orbitals hold 9.60 electrons, and dxy + dx²−y² − (dxz + dyz)/2 − dz² is +0.05, with z along the axis of Vzz; Au2's d orbitals hold 9.56 electrons, and dxy + dx²−y² − (dxz + dyz)/2 − dz² is +0.03, with z along the axis of Vzz; Au3's d orbitals hold 9.57 electrons, and dxy + dx²−y² − (dxz + dyz)/2 − dz² is +0.02, with z along the axis of Vzz. These counts move charge from anions to cations, so they compare only between sites with like neighbours, and to about 0.03 electron. A positive imbalance makes Vzz more positive, but uneven p orbitals, which aren't counted, often outweigh it.", "The isomer shift is against a source in Pt, from the density at the nucleus by a straight line that is fitted to the measured shifts of 12 sites. It misses those by nearly a fifth of their range, so the shift isn't given as a value."]}, "run_times": {"this_property": ["r²SCAN single point with electric field gradients (12 atoms, 910 k-points): 97 s on 4 vCPUs (Intel Xeon).", "r²SCAN single point with electric field gradients on a coarser k-mesh as a check (12 atoms, 432 k-points): 2.2 min on 4 vCPUs (Intel Xeon).", "r²SCAN single point (12 atoms, 432 k-points): 18 s on 16 vCPUs (AMD EPYC).", "Together these used 20 vCPU-minutes."]}}